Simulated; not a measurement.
{"formula": "CrMn2SbN", "space_group": "P4/mmm", "property": "Bader charges", "method": {"name": "r²SCAN, with Bader's analysis of the density", "program": "our DFT code", "known_error": "In our tests on over 100 crystals, our DFT code's and VASP's mean charges of an element differed by 0.01 e in the median, and by about 0.3 e at most, in perchlorates, where our DFT code's match a calculation with all the electrons."}, "notes": ["A Bader charge is not an oxidation state: in a salt it's usually smaller, and in an alloy it also counts how the atoms share the space.", "Our own script averages the atoms' charges, and gives any maximum of the density on a bond between two like atoms of a non-metal or metalloid to those atoms.", "Electrons between the atoms, as in an electride, count as an atom's unless the density has a maximum there.", "The values leave out spin–orbit coupling.", "The remaining notes are on the crystal's structure and ground state.", "r²SCAN can give a metal moments that are too large, or that the real one lacks, and can choose the wrong order.", "r²SCAN's large moments on Mn made several metals' volumes over 5% too large in our tests."], "caution": "The crystal's structure or ground state is in some doubt; see the notes after the results.", "values": {"mean_charges_e": {"Cr": 0.95, "Mn": 0.93, "Sb": -1.09, "N": -1.72}, "mean_basin_volumes_Å3": {"Cr": 11.5, "Mn": 11.4, "Sb": 27.0, "N": 11.2}}, "structure": {"cell": {"a": 4.154, "c": 4.207}, "sites": [["Cr", "1a", 0, 0, 0], ["Mn", "2e", 0, 0.5, 0.5], ["Sb", "1c", 0.5, 0.5, 0], ["N", "1b", 0, 0, 0.5]], "relaxed_in": "r²SCAN", "starting_structure": "a calculated one from the Alexandria database"}, "ground_state": {"method": "r²SCAN", "program": "our DFT code", "energy_above_hull_meV_per_atom": 86, "magnetic_order": "antiferromagnetic"}, "notes_on_the_results": {"notes": ["The remaining notes are on the crystal's structure and ground state.", "In its magnetic order, a distortion shifts atoms by up to 0.09 Å, which is averaged out in the structure that is given."]}, "run_times": {"this_property": ["Our DFT code, r²SCAN single point with Bader charges (10 atoms, 576 k-points, spin-polarised): 1.9 min on 4 vCPUs (Intel Xeon)."]}}